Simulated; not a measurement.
{"material": "amorphous SiO₂/largely crystalline HfO₂ with an oxide layer of 50% Sc and 50% Zr", "family": "dipole layers between amorphous silica and largely crystalline hafnia", "design": {"dopant": "Sc", "codopant": "Zr", "share": 50}, "added_cations_1e14_per_cm2": {"Sc": 3.63, "Zr": 3.63}, "method": "Learned potentials made this structure. NEP89 quenched the two films, and PET-MAD relaxed them, and then, with every mass set to 25 u, melted the middle of the stack at 5000 K, held it at 3200 K for 4.5 ps, cooled it to 1400 K in 9 ps and then to 100 K, and relaxed it. r²SCAN at 500 eV (PAW, Γ point, dipole correction) then relaxed it for up to 12 steps, towards 0.12 eV/Å. Atoms tagged 0 stayed where the potentials put them, and those tagged 2 moved as one body. The undoped stacks' and crystalline oxides' values were calculated beforehand in the DFT code, with the same PAW files. A threshold shift is the vacuum step of a blank, which is the same stack with a layer of HfO₂, less this stack's.", "check_against_measurements": "This method missed its check: for six elements, differences between mean shifts were 0.32 V off, where 0.25 was allowed and predicting no change gives 0.44. That supports a large change's direction, and not its size. The other quantities are unchecked. Measured with Sc alone, in other stacks: −0.05 V for a whole film of its oxide, with fixed charge taken out (Adachi et al., ECS Transactions 11(4), 157, 2007). No measured shift was compared for Zr.", "limits": "There is no silicon channel, gate metal or fixed charge, and the layer was put at the interface by hand. The potentials have no explicit long-range electrostatics. PET-MAD's energies favour large dipoles more than r²SCAN's do, so it probably exaggerates differences between layers. The slab's free faces can set its gap. The melt's height is fixed by an assumed volume for each oxide, which the added thickness mostly repeats.", "note": "This is one small glass. Its step scatters from glass to glass by 0.6 to 1.2 V, depending on the layer, so only the mean of many is a prediction. A state's shares are as the DFT code divides it among the atoms, and another division would give other shares.", "zero_of_the_shifts": "The blank only adds HfO₂ to HfO₂, which should shift nothing, yet its vacuum step lies 0.26 ± 0.05 V from that of the stack with no layer, for an unknown cause. So the zero of these shifts is unsure by about that much, and those from the blank were mostly more negative than the measured ones. This layer's mean shift is negative from the blank and positive from the stack with no layer, so the calculation doesn't show which way it moves a threshold.", "threshold_shift_of_all_cells_V": {"mean": -0.01, "standard_error": 0.059, "cells": 127, "mean_from_the_stack_with_no_layer": 0.251}, "r2SCAN": {"vacuum_step_hafnia_less_silica_eV": -1.266, "slab_gap_eV": 4.28, "highest_filled_state_shares": {"O": 0.93, "Si": 0.0, "Hf": 0.01, "Sc": 0.03, "Zr": 0.02}, "lowest_empty_state_shares": {"O": 0.39, "Si": 0.0, "Hf": 0.47, "Sc": 0.06, "Zr": 0.09}, "threshold_shift_V": -0.319, "largest_force_left_eV_per_angstrom": 0.081, "dopants": {"Sc": {"effective_coordination_number": 5.25, "oxygen_bond_angstrom": 2.087, "share_of_its_oxygens_on_Si": 0.37, "share_of_its_oxygens_on_Hf": 0.47}, "Zr": {"effective_coordination_number": 5.18, "oxygen_bond_angstrom": 2.086, "share_of_its_oxygens_on_Si": 0.33, "share_of_its_oxygens_on_Hf": 0.57}}, "Si_O_Si_bridges": 43, "oxygens_on_one_Si": 10, "O_O_bonds": 0}, "structure_from_the_learned_potentials": {"cell_angstrom": [10.5, 10.5, 29.0], "elements": "O O Si O O O O Si O O O Si O O O Si O Si Si O O O O O O O Si O Si Si O O O Si O O Si O Si O Si O O O O Si O O Si O Si O O O O Si O O Si O O Si Si O O Si Si O Si Si O O O Hf O Hf O Hf Hf Hf Hf Hf O O O O O Hf O O O O O O O Hf O Hf O Hf O Hf O O Hf O Hf O Hf O O O Hf O O O O Hf O O O O O Hf O Hf Hf O O O Hf O Hf O O O O Hf O Hf O O O O O O O O Sc Zr O Zr Sc O O O O O O O Sc O O Sc Zr Zr", "tags": "0111011001111001111101001101100101010000011001100000110001111011000011011112221212222212111212112221222111221211112221221212112112111111222221211111111111111111111111", "positions_angstrom": [[8.967, 6.445, 8.352], [1.984, 8.126, 14.532], [2.354, 2.909, 11.892], [4.941, 6.759, 9.942], [9.405, 0.626, 8.238], [7.67, 5.515, 12.297], [9.384, 4.792, 10.526], [9.169, 3.607, 6.483], [5.308, 5.463, 5.524], [4.212, 1.714, 19.299], [8.16, 8.231, 12.606], [7.403, 7.067, 11.885], [1.993, 9.997, 12.31], [7.286, 8.563, 8.116], [1.901, 3.538, 7.765], [0.686, 0.459, 12.159], [8.238, 0.487, 10.677], [2.056, 4.37, 9.164], [9.481, 0.011, 9.744], [2.762, 9.507, 9.839], [4.008, 9.13, 7.605], [3.66, 4.668, 9.257], [6.119, 5.39, 7.957], [0.86, 5.498, 9.025], [4.558, 10.214, 11.533], [7.166, 0.675, 13.205], [3.455, 10.267, 8.6], [8.316, 2.853, 12.002], [3.154, 9.377, 11.408], [6.698, 5.622, 6.405], [3.082, 10.198, 5.443], [0.3, 0.457, 10.559], [2.336, 0.606, 7.776], [0.623, 7.734, 15.288], [7.866, 4.524, 6.058], [1.197, 1.979, 12.505], [9.377, 0.523, 6.611], [7.292, 7.122, 6.049], [1.704, 3.716, 6.162], [3.676, 7.601, 5.309], [1.979, 0.696, 6.182], [6.596, 6.688, 16.026], [5.82, 7.291, 12.399], [3.804, 6.419, 7.489], [4.608, 0.813, 9.123], [4.212, 4.643, 13.531], [6.122, 1.85, 11.085], [8.884, 2.026, 6.159], [8.414, 7.812, 9.026], [9.402, 3.874, 8.068], [4.685, 5.792, 8.68], [0.396, 0.261, 6.034], [1.748, 3.745, 10.645], [3.629, 3.941, 16.081], [2.661, 4.949, 5.599], [9.754, 5.168, 8.973], [0.123, 4.007, 5.801], [9.813, 4.538, 13.325], [7.53, 1.445, 11.795], [2.881, 3.635, 13.334], [7.591, 7.247, 10.305], [7.172, 8.71, 6.482], [8.83, 4.395, 12.015], [3.582, 2.095, 11.267], [8.358, 9.813, 6.113], [4.127, 9.036, 5.988], [3.829, 6.07, 5.906], [2.122, 2.226, 5.606], [4.545, 6.777, 11.505], [4.752, 1.127, 10.728], [5.762, 9.239, 5.816], [9.512, 8.887, 9.508], [1.571, 0.638, 15.121], [7.831, 2.684, 17.374], [4.507, 9.509, 14.374], [3.939, 9.446, 22.156], [0.438, 5.564, 23.636], [2.186, 1.609, 23.259], [4.096, 8.348, 18.429], [7.435, 4.202, 22.166], [5.532, 5.732, 19.57], [2.188, 6.861, 23.264], [9.178, 5.612, 21.684], [7.44, 8.009, 23.691], [9.175, 0.361, 21.673], [0.437, 8.007, 23.687], [3.994, 9.726, 20.034], [0.437, 4.198, 22.161], [0.733, 8.776, 16.549], [2.797, 9.919, 17.804], [7.403, 1.688, 19.18], [5.69, 8.331, 21.875], [7.138, 1.386, 16.12], [2.186, 5.611, 21.681], [8.89, 7.04, 18.109], [0.095, 8.278, 18.364], [7.435, 2.756, 23.689], [7.437, 9.447, 22.156], [9.184, 3.085, 21.872], [9.227, 5.542, 19.494], [9.186, 8.331, 21.872], [0.436, 9.446, 22.158], [7.432, 0.314, 23.63], [0.644, 1.631, 19.68], [7.314, 8.332, 17.341], [0.33, 6.842, 19.805], [9.183, 1.611, 23.258], [5.686, 3.085, 21.875], [2.433, 0.638, 19.366], [5.689, 5.613, 21.682], [4.182, 5.926, 14.612], [5.514, 3.877, 14.073], [0.523, 3.076, 18.238], [5.767, 9.726, 17.911], [3.939, 0.312, 23.629], [2.189, 3.082, 21.87], [0.438, 2.755, 23.682], [9.198, 0.465, 19.441], [5.684, 0.362, 21.671], [3.938, 8.006, 23.686], [7.371, 4.839, 19.96], [2.188, 8.332, 21.872], [3.91, 6.974, 19.975], [5.689, 6.86, 23.269], [7.488, 9.791, 20.115], [3.874, 3.415, 18.08], [5.685, 1.607, 23.259], [9.622, 7.792, 14.758], [3.921, 4.375, 19.972], [0.429, 0.314, 23.629], [5.861, 0.412, 19.55], [9.553, 1.683, 17.791], [2.149, 5.904, 19.632], [0.515, 3.356, 15.951], [0.409, 4.333, 19.998], [0.413, 9.629, 19.831], [7.434, 5.565, 23.646], [9.186, 6.862, 23.268], [3.934, 2.754, 23.688], [3.937, 4.198, 22.163], [2.184, 0.359, 21.676], [2.072, 4.64, 18.048], [3.937, 5.564, 23.638], [0.81, 6.144, 15.79], [9.332, 4.275, 17.914], [2.196, 7.305, 18.138], [7.873, 4.147, 15.784], [3.357, 7.818, 11.778], [2.375, 2.357, 15.391], [9.812, 4.722, 15.303], [4.213, 5.292, 12.038], [2.788, 9.757, 15.627], [5.319, 7.777, 14.774], [9.991, 0.035, 13.096], [2.278, 2.094, 17.697], [8.926, 9.537, 17.977], [4.062, 7.891, 16.415], [4.119, 1.205, 15.583], [6.138, 7.426, 18.723], [4.57, 5.541, 17.703], [8.678, 9.405, 13.974], [6.96, 9.198, 15.392], [5.93, 3.494, 17.607], [2.906, 6.015, 16.459], [5.883, 0.519, 14.878], [5.845, 4.781, 15.928]]}, "structure_after_r2SCAN": {"cell_angstrom": [10.5, 10.5, 29.0], "elements": "O O Si O O O O Si O O O Si O O O Si O Si Si O O O O O O O Si O Si Si O O O Si O O Si O Si O Si O O O O Si O O Si O Si O O O O Si O O Si O O Si Si O O Si Si O Si Si O O O Hf O Hf O Hf Hf Hf Hf Hf O O O O O Hf O O O O O O O Hf O Hf O Hf O Hf O O Hf O Hf O Hf O O O Hf O O O O Hf O O O O O Hf O Hf Hf O O O Hf O Hf O O O O Hf O Hf O O O O O O O O Sc Zr O Zr Sc O O O O O O O Sc O O Sc Zr Zr", "tags": "0111011001111001111101001101100101010000011001100000110001111011000011011112221212222212111212112221222111221211112221221212112112111111222221211111111111111111111111", "positions_angstrom": [[8.967, 6.445, 8.352], [2.109, 8.047, 14.25], [2.389, 2.91, 11.822], [4.949, 6.826, 9.877], [9.405, 0.626, 8.238], [7.726, 5.522, 12.313], [9.386, 4.807, 10.509], [9.169, 3.607, 6.483], [5.308, 5.463, 5.524], [4.433, 1.636, 18.988], [8.219, 8.242, 12.511], [7.456, 7.052, 11.848], [2.053, 10.011, 12.283], [7.286, 8.563, 8.116], [1.901, 3.538, 7.765], [0.75, 0.468, 12.115], [8.278, 0.496, 10.647], [2.055, 4.381, 9.145], [9.516, 0.004, 9.73], [2.777, 9.491, 9.832], [4.008, 9.13, 7.605], [3.658, 4.678, 9.256], [6.119, 5.39, 7.957], [0.86, 5.498, 9.025], [4.608, 10.213, 11.501], [7.235, 0.678, 13.129], [3.455, 10.267, 8.6], [8.362, 2.862, 11.968], [3.206, 9.373, 11.388], [6.698, 5.622, 6.405], [3.082, 10.198, 5.443], [0.351, 0.454, 10.52], [2.336, 0.606, 7.776], [0.772, 7.682, 15.047], [7.866, 4.524, 6.058], [1.258, 1.983, 12.471], [9.377, 0.523, 6.611], [7.292, 7.122, 6.049], [1.704, 3.716, 6.162], [3.676, 7.601, 5.309], [1.979, 0.696, 6.182], [6.785, 6.64, 15.787], [5.872, 7.281, 12.338], [3.804, 6.419, 7.489], [4.608, 0.813, 9.123], [4.335, 4.601, 13.362], [6.162, 1.867, 11.036], [8.884, 2.026, 6.159], [8.414, 7.812, 9.026], [9.402, 3.874, 8.068], [4.685, 5.792, 8.68], [0.396, 0.261, 6.034], [1.74, 3.729, 10.604], [3.829, 3.867, 15.816], [2.661, 4.949, 5.599], [9.754, 5.168, 8.973], [0.123, 4.007, 5.801], [9.933, 4.547, 13.226], [7.572, 1.468, 11.74], [2.962, 3.652, 13.221], [7.579, 7.206, 10.268], [7.172, 8.71, 6.482], [8.875, 4.399, 11.995], [3.618, 2.095, 11.219], [8.358, 9.813, 6.113], [4.127, 9.036, 5.988], [3.829, 6.07, 5.906], [2.122, 2.226, 5.606], [4.59, 6.791, 11.44], [4.795, 1.128, 10.707], [5.762, 9.239, 5.816], [9.519, 8.877, 9.516], [1.705, 0.59, 14.923], [7.987, 2.673, 17.176], [4.648, 9.466, 14.187], [4.163, 9.365, 21.837], [0.662, 5.484, 23.317], [2.41, 1.528, 22.941], [4.304, 8.273, 18.154], [7.659, 4.121, 21.847], [5.752, 5.63, 19.246], [2.412, 6.78, 22.945], [9.401, 5.531, 21.366], [7.663, 7.929, 23.372], [9.399, 0.28, 21.354], [0.661, 7.926, 23.368], [4.21, 9.654, 19.736], [0.661, 4.118, 21.843], [0.959, 8.742, 16.284], [2.988, 9.851, 17.536], [7.603, 1.631, 18.957], [5.914, 8.25, 21.556], [7.254, 1.351, 16.006], [2.41, 5.53, 21.362], [9.104, 6.996, 17.848], [0.323, 8.21, 18.097], [7.658, 2.676, 23.37], [7.66, 9.367, 21.838], [9.408, 3.004, 21.554], [9.453, 5.491, 19.194], [9.41, 8.25, 21.553], [0.66, 9.366, 21.839], [7.655, 0.234, 23.312], [0.84, 1.546, 19.39], [7.53, 8.275, 17.111], [0.546, 6.771, 19.532], [9.407, 1.53, 22.94], [5.909, 3.004, 21.556], [2.642, 0.57, 19.078], [5.912, 5.533, 21.364], [4.342, 5.89, 14.414], [5.652, 3.822, 13.839], [0.726, 3.004, 17.957], [5.946, 9.657, 17.615], [4.162, 0.231, 23.31], [2.412, 3.001, 21.551], [0.661, 2.674, 23.363], [9.404, 0.402, 19.141], [5.908, 0.281, 21.352], [4.161, 7.925, 23.368], [7.608, 4.754, 19.633], [2.411, 8.251, 21.553], [4.137, 6.886, 19.682], [5.912, 6.78, 22.95], [7.698, 9.689, 19.783], [4.056, 3.343, 17.794], [5.909, 1.527, 22.94], [9.741, 7.766, 14.613], [4.128, 4.301, 19.67], [0.653, 0.233, 23.31], [6.068, 0.345, 19.252], [9.714, 1.671, 17.536], [2.371, 5.838, 19.335], [0.717, 3.303, 15.722], [0.602, 4.253, 19.69], [0.633, 9.555, 19.546], [7.658, 5.484, 23.328], [9.41, 6.781, 22.949], [4.158, 2.673, 23.37], [4.161, 4.117, 21.844], [2.408, 0.278, 21.358], [2.268, 4.579, 17.756], [4.161, 5.483, 23.319], [0.964, 6.116, 15.603], [9.581, 4.286, 17.555], [2.384, 7.258, 17.88], [8.001, 4.075, 15.561], [3.408, 7.816, 11.759], [2.508, 2.309, 15.15], [9.968, 4.681, 15.209], [4.299, 5.273, 11.883], [2.9, 9.678, 15.383], [5.494, 7.748, 14.569], [10.05, 0.066, 13.046], [2.467, 2.025, 17.444], [9.169, 9.493, 17.669], [4.198, 7.831, 16.152], [4.241, 1.165, 15.419], [6.344, 7.347, 18.45], [4.726, 5.518, 17.403], [8.774, 9.39, 13.889], [7.105, 9.158, 15.218], [6.117, 3.535, 17.441], [3.069, 5.968, 16.191], [5.986, 0.472, 14.776], [6.021, 4.745, 15.686]]}, "run_times": ["melt and quench of 2 cells with the learned potential PET-MAD, 64 runs (166 atoms): 2,042 to 5,586 s each on 4 vCPUs (AMD EPYC, Intel Xeon).", "r²SCAN relaxation, 128 runs (166 atoms): 121 to 901 s each on 16 vCPUs (AMD EPYC, Intel Xeon).", "HSE06 single point, 4 runs (166 atoms): 577 to 1,641 s each on 16 vCPUs (AMD EPYC, Intel Xeon)."]}